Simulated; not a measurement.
{"formula": "Sr(OH)Cl·4H2O", "space_group": "P-1", "property": "Seebeck coefficient against doping and temperature", "of": {"carriers": "electrons"}, "method": {"name": "Boltzmann equation at a constant relaxation time, on HSE06's bands with spin–orbit coupling, as our own script fitted them to its levels and r²SCAN's", "program": "The DFT code and BoltzTraP2 26.3.1", "known_error": "In our only tests with gaps over 1 eV in r²SCAN, on three oxides and TiCoSb, whose gaps reach 2.2 eV, it fell short of all 14 measured coefficients, typically by a third."}, "notes": ["BoltzTraP2 interpolated the bands from 248 k-points that symmetry leaves distinct, and misses further points near the edges by about 1 meV.", "Each mass is that of one parabolic band with as many electrons and the same conductivity or Seebeck coefficient.", "The values without an axis are for grains of all orientations side by side. In so low a symmetry the axes are the conductivity's principal ones, which are found anew at each doping and temperature.", "While one sign of carrier conducts, the coefficient depends on how the relaxation time changes with energy, and not on its length. The second set of values has scattering in proportion to the density of states, which in doped crystals missed measurements by more, nearly always falling short, and sometimes had the wrong sign.", "The highest power factor is sought among the dopings of 10¹⁷ to 10²¹ per cm³ that give the coefficient the carriers' own sign, and leave the Fermi level within 0.5 eV of the gap.", "Doping only moves the Fermi level in the static crystal's bands, which is crude at 10²¹ per cm³. Phonon drag and polarons are left out, and whether the crystal can be so doped or so heated isn't calculated.", "The remaining notes are on the crystal's structure and ground state.", "The gap in r²SCAN+rVV10 is typically 20 to 30% too narrow, by our tests."], "caution": "Some of these results are doubtful; see the notes after them.", "structure": {"cell": {"a": 5.94, "b": 7.181, "c": 7.618, "alpha": 89.89, "beta": 72.02, "gamma": 88.76}, "sites": [["Sr", "2i", 0.1729, 0.4488, 0.2158], ["O", "2i", 0.1449, 0.6656, 0.9354], ["O", "2i", 0.1786, 0.669, 0.4989], ["O", "2i", 0.1943, 0.3123, 0.6844], ["O", "2i", 0.4611, 0.3272, 0.903], ["O", "2i", 0.4789, 0.2997, 0.351], ["H", "2i", 0.1123, 0.7931, 0.9797], ["H", "2i", 0.1179, 0.1914, 0.7033], ["H", "2i", 0.153, 0.7935, 0.4576], ["H", "2i", 0.2947, 0.674, 0.8275], ["H", "2i", 0.3053, 0.3112, 0.5523], ["H", "2i", 0.3152, 0.682, 0.5501], ["H", "2i", 0.365, 0.3193, 0.8169], ["H", "2i", 0.4626, 0.7952, 0.1031], ["H", "2i", 0.4549, 0.1701, 0.3283], ["Cl", "2i", 0.1633, 0.0084, 0.2125]], "relaxed_in": "r²SCAN+rVV10", "starting_structure": "a calculated one from the Materials Project"}, "values": {"net_doping_per_cm3": [1e+18, 1e+19, 1e+20, 1e+21], "seebeck_coefficient_microvolt_per_K": {"300 K": [-407, -216, -70, null], "600 K": [-497, -301, -126, null], "900 K": [-550, -353, -169, null]}, "seebeck_coefficient_with_scattering_by_density_of_states_microvolt_per_K": {"300 K": [-357, -172, -45, null], "600 K": [-448, -254, -89, null], "900 K": [-499, -303, -124, null]}, "seebeck_coefficient_by_axis_microvolt_per_K": {"best conducting": {"300 K": [-407, -216, -71, null], "600 K": [-498, -302, -128, null], "900 K": [-553, -356, -172, null]}, "second": {"300 K": [-407, -216, -70, null], "600 K": [-497, -302, -127, null], "900 K": [-552, -355, -170, null]}, "third": {"300 K": [-406, -215, -69, null], "600 K": [-495, -299, -124, null], "900 K": [-546, -349, -164, null]}}, "conductivity_over_relaxation_time_1e18_per_ohm_m_s": {"300 K": [0.054, 0.54, 5.2, null], "600 K": [0.053, 0.53, 5.1, null], "900 K": [0.051, 0.51, 5.0, null]}, "conductivity_over_relaxation_time_by_axis_1e18_per_ohm_m_s": {"best conducting": {"300 K": [0.059, 0.59, 5.7, null], "600 K": [0.057, 0.57, 5.6, null], "900 K": [0.056, 0.56, 5.5, null]}, "second": {"300 K": [0.056, 0.56, 5.4, null], "600 K": [0.054, 0.54, 5.3, null], "900 K": [0.053, 0.53, 5.1, null]}, "third": {"300 K": [0.049, 0.48, 4.6, null], "600 K": [0.047, 0.47, 4.5, null], "900 K": [0.045, 0.45, 4.3, null]}}, "fermi_level_above_the_conduction_band_bottom_eV": {"300 K": [-0.06, 0.01, 0.15, null], "600 K": [-0.17, -0.04, 0.13, null], "900 K": [-0.3, -0.12, 0.1, null]}, "conductivity_mass_in_electron_masses": {"300 K": [0.52, 0.52, 0.54, null], "600 K": [0.53, 0.53, 0.55, null], "900 K": [0.55, 0.55, 0.57, null]}, "seebeck_mass_in_electron_masses": {"300 K": [0.51, 0.51, 0.52, null], "600 K": [0.51, 0.51, 0.52, null], "900 K": [0.52, 0.52, 0.52, null]}, "highest_power_factor_over_relaxation_time_1e10_W_per_m_K2_s": {"300 K": 3.0, "600 K": 8.2, "900 K": 15}, "doping_at_that_power_factor_per_cm3": {"300 K": 3e+19, "600 K": 9e+19, "900 K": 2e+20}, "seebeck_coefficient_at_that_power_factor_microvolt_per_K": {"300 K": -130, "600 K": -136, "900 K": -137}, "gap_of_these_bands_eV": 6.34}, "ground_state": {"method": "r²SCAN+rVV10", "program": "dft", "energy_above_hull_meV_per_atom": 0, "magnetic_order": "none"}, "notes_on_the_results": {"notes": ["The bands are r²SCAN's, corrected by a fit to HSE06's own levels at 53 k-points. Near the edges the fit misses a point that is left out of it by about 15 meV, on average.", "The bands have a gap of 6.34 eV, against a gap of 5.40 eV in r²SCAN with spin–orbit coupling.", "Within 0.3 eV of their bottom, the conduction bands have minima at Γ (one valley). Near the valence band's top the fit misses one of HSE06's own levels by 58 meV.", "A null Seebeck coefficient at one doping is where the Fermi level would lie over 0.5 eV beyond the gap, which wasn't calculated."]}, "run_times": {"this_property": ["r²SCAN single point, 2 runs (32 atoms): 5 s (36 k-points) and 13 s (144 k-points) on 16 vCPUs (AMD EPYC).", "r²SCAN single point with band energies, 2 runs (32 atoms, 36 k-points): 14 s (bands at 45 k-points) and 16 s (bands at 140 k-points) on 16 vCPUs (AMD EPYC).", "r²SCAN+SOC single point with band energies, 5 runs (32 atoms, 36 k-points): from 18 s (bands at 7 k-points) to 46 s (bands at 107 k-points) on 16 vCPUs (AMD EPYC), summing to 2.8 min.", "Gaussian-process model of a hybrid's correction to the bands, 4 runs: 2 s each on 4 vCPUs (AMD EPYC), summing to 8 s.", "HSE06+SOC single point with band energies, 3 runs (32 atoms, 12 k-points, light settings): from 66 s to 1.9 min (both of those: bands at 14 k-points) on 16 vCPUs (AMD EPYC), summing to 4.8 min.", "BoltzTraP2, band interpolation and Boltzmann transport (32 atoms, 11 bands, 248 irreducible k-points): 7 s on 4 vCPUs (AMD EPYC).", "BoltzTraP2, band interpolation and search for valleys (32 atoms, 11 bands, 248 irreducible k-points): 4 s on 4 vCPUs (AMD EPYC).", "Together these used 2.3 vCPU-hours."]}}